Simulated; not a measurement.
{"formula": "Ac2FeInO6", "space_group": "C2/m", "property": "relaxed structure and formation energy", "method": {"name": "r²SCAN+U (U = 2.5 eV on Fe)", "program": "dft", "known_error": "On oxides and halides with a U in our tests, it missed measured formation enthalpies by 0.03 eV per atom and volumes by 1% on average."}, "notes": ["A learned potential took the relaxation's first steps, and DFT finished it. No distortion of lower symmetry was looked for, except any that an order of spins or orbitals brings, so the crystal may be unstable against one.", "The values with spin–orbit coupling rest on a further run, with no atom moved and the spins started along c. All the others leave it out.", "The hull is built from a list of measured and predicted phases of these elements, in the same method. Most of those were relaxed by a learned potential and then loosely by DFT, which in a few left the potential's cell as it was.", "The energies of the metals with a U, and of O₂, F₂ and Cl₂, each have a shift that is fitted to measured formation enthalpies.", "A label such as O1 counts that element's sites, in the structure's order.", "Our list of phases has no other structure of this formula, so none was compared.", "Actinium has no stable isotope, so this crystal is radioactive.", "Its gap is called direct or indirect in the zone of the magnetic cell, which is twice as large as the crystal's primitive cell and folds its bands.", "In our tests on oxides, the gap in r²SCAN with a U missed measured ones by 0.5 eV on average, and was about as often too wide as too narrow.", "r²SCAN+U can choose the wrong magnetic order, or give one to a crystal that really has none."], "structure": {"cell": {"a": 9.998, "b": 5.756, "c": 5.834, "beta": 125.22}, "sites": [["Fe", "2a", 0, 0, 0], ["In", "2d", 0, 0.5, 0.5], ["Ac", "4i", 0.2511, 0, 0.7601], ["O", "4i", 0.2422, 0, 0.3251], ["O", "8j", 0.0469, 0.2439, 0.8055]], "relaxed_in": "r²SCAN+U (U = 2.5 eV on Fe)", "before_relaxation": {"source": "a calculated one from the Alexandria database", "space_group": "C2/m", "cell": {"a": 10.078, "b": 5.8, "c": 5.877, "beta": 125.03}, "sites": [["Fe", "2a", 0, 0, 0], ["In", "2d", 0, 0.5, 0.5], ["Ac", "4i", 0.2513, 0, 0.7627], ["O", "4i", 0.2415, 0, 0.3305], ["O", "8j", 0.0512, 0.2435, 0.8106]]}}, "values": {"formation_energy_eV_per_atom": -2.833, "energy_above_hull_meV_per_atom": 31, "band_gap_eV": 2.45, "gap_is_direct": true, "least_direct_gap_eV": 2.45, "density_g_per_cm3": 8.73, "volume_Å3_per_atom": 13.72, "magnetic_order": "antiferromagnetic", "kind_of_order_is_decided_in_this_method": true, "net_moment_μB_per_formula_unit": 0.0, "formation_energy_with_spin_orbit_eV_per_atom": -2.828, "band_gap_with_spin_orbit_eV": 2.44, "dimensions_of_bonding": 3, "is_polar": false, "nearest_neighbours_Å": {"Fe–O": 2.02, "In–O": 2.15, "Ac–O": 2.49}, "neighbours": {"Fe": "6 O (4 at 2.02 and 2 at 2.04 Å) [FeO₆ octahedron]", "In": "6 O (4 at 2.15 and 2 at 2.16 Å) [InO₆ octahedron, angles 87 to 93°]", "Ac": "11 O at 2.49 to 3.22 Å [1 more O at 3.35 Å]", "O1": "1 Fe at 2.04 Å, 1 In at 2.16 Å (Fe–O–In 153°) and 3 Ac (1 at 2.49 and 2 at 2.93 Å)", "O2": "1 Fe at 2.02 Å, 1 In at 2.15 Å (Fe–O–In 159°) and 4 Ac (2 at 2.60 to 2.61 and 2 at 3.18 to 3.22 Å)"}, "shortest_distances_of_other_pairs_Å": {"Fe–Ac": 3.51, "In–Ac": 3.53}, "lowest_mixture_of_other_formulas": [{"formula": "AcFeO3", "space_group": "R-3c", "share_of_atoms": 0.5, "formation_energy_eV_per_atom": -2.849, "structure_is_by_analogy": true}, {"formula": "AcInO3", "space_group": "Pnma", "share_of_atoms": 0.5, "formation_energy_eV_per_atom": -2.879, "structure_is_by_analogy": true}], "energy_above_that_mixture_meV_per_atom": 31}, "notes_on_the_results": {"notes": ["Through its 6 O, Fe shares faces with 6 Ac, edges with 2 Ac, and corners with 6 In. Through its 6 O, In shares faces with 6 Ac, edges with 2 Ac, and corners with 6 Fe. Through its 11 O, Ac shares faces with 3 Fe, 3 In and 4 Ac, edges with 1 Fe, 1 In and 2 Ac, and corners with 10 Ac.", "The formation energy is relative to Fe's fitted energy, tetragonal In, fcc Ac and O₂'s fitted energy.", "Occupations of the d shells' natural orbitals, out of 1 for each spin, with U = 2.5 eV on Fe: Fe, majority 1.00 × 3, 0.99 × 2 and minority 0.26, 0.25, 0.09 × 3."]}, "run_times": {"relaxation_and_ground_state": ["The learned potential PET-OMat, first guess at the structure, which DFT may not use (10 atoms): 9 s on 4 vCPUs (AMD EPYC).", "r²SCAN+U single point, 8 runs: from 15 s (10 atoms, 4×4×4 k-mesh, light settings) to 74 s (10 atoms, 4×4×4 k-mesh, spin-polarised) on 4 vCPUs (Intel Xeon), summing to 5.6 min.", "r²SCAN+U single point, 5 runs (spin-polarised): from 9 s (20 atoms, 32 k-points, light settings) to 70 s (20 atoms, 150 k-points) on 16 vCPUs, summing to 2.4 min.", "r²SCAN+U relaxation (10 atoms, 4×4×4 k-mesh, spin-polarised, 6 steps): 26 s on 16 vCPUs (AMD EPYC).", "r²SCAN+U single point with band energies, 3 runs (20 atoms, spin-polarised): from 15 s (24 k-points, bands at 12 k-points) to 76 s (150 k-points, bands at 46 k-points) on 16 vCPUs, summing to 2.4 min.", "r²SCAN+U+SOC single point with band energies (20 atoms, 24 k-points, bands at 12 k-points): 3.6 min on 16 vCPUs (Intel Xeon).", "Together these used 2.7 vCPU-hours."]}}